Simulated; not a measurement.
{"formula": "ScMgRhPd", "space_group": "F-43m", "property": "orbital make-up of the electronic states", "method": {"name": "r²SCAN, with Löwdin's projections of the states", "program": "our DFT code", "known_error": "In our tests on 61 crystals, our DFT code and VASP agreed within 0.05 eV on a centre and 1 point on a share nine times in ten, but another choice of orbitals often changes a share by 10 to 60% of itself, and typically moves a centre by 0.1 eV, or by 0.3 for an early metal's d and 0.7 for a metal's p."}, "notes": ["Our DFT code projects the states on free atoms' orbitals, made orthogonal by Löwdin's method, and our own script averages over energy, so counts and shares are approximate.", "A shell's centre is the mean energy of the middle 80% of its filled states, over all its element's atoms, and its marks are the means around their 10% and 90% points. Its count includes its share of the bonds, so a formally empty shell has one too.", "Energies are from the Fermi level, and states are counted down to −12 eV, or −17 for Sc 3d. A shell may have gaps between its marks, so its centre is a mean and needn't be a level. Weight in a distant band can pull a mark far out, and the centre too.", "Densities of states are of both spins, and are converged to about 5%, except beside narrow peaks and in dips. Those at the Fermi level are averaged over about 0.1 eV, so beside a steep edge they take in its tail.", "The d shell of Sc is wide enough to take in part of the neighbours' states, so its weight in the filled states and at the Fermi level can be too high."], "caution": "Some of these results are doubtful; see the notes after them.", "values": {"filled_shells": {"Sc 3d": {"electrons_per_atom": 1.8, "centre_eV": -2.77, "lower_mark_eV": -4.7, "upper_mark_eV": -0.5}, "Rh 4d": {"electrons_per_atom": 8.7, "centre_eV": -2.58, "lower_mark_eV": -4.2, "upper_mark_eV": -1.7}, "Pd 4d": {"electrons_per_atom": 9.4, "centre_eV": -3.84, "lower_mark_eV": -4.7, "upper_mark_eV": -2.4}}, "states_at_the_fermi_level_per_eV_per_atom": 0.46, "mean_states_per_eV_per_atom_in_ranges_from_the_fermi_level": {"−1.5 to 0 eV": 0.33, "−0.3 to 0 eV": 0.25, "0 to 0.3 eV": 0.65, "0 to 1.5 eV": 0.6}, "shares_at_the_fermi_level_percent": {"Sc 3d": 27, "Rh 4d": 19, "Pd 4d": 13, "the rest": 41}, "states_at_the_fermi_level_per_eV_per_atom_of_its_element": {"Sc 3d": 0.49, "Rh 4d": 0.34, "Pd 4d": 0.24}}, "structure": {"cell": {"a": 6.366}, "sites": [["Sc", "4a", 0, 0, 0], ["Mg", "4b", 0.5, 0.5, 0.5], ["Rh", "4c", 0.25, 0.25, 0.25], ["Pd", "4d", 0.75, 0.75, 0.75]], "relaxed_in": "r²SCAN", "starting_structure": "a calculated one from the Alexandria database"}, "ground_state": {"method": "r²SCAN", "program": "our DFT code", "energy_above_hull_meV_per_atom": 52, "magnetic_order": "none"}, "notes_on_the_results": {"notes": ["Within 1.5 eV of the Fermi level the density of states, per eV and atom and averaged over about 0.1 eV, is highest (0.76) at the upper end of that range. Within 1.5 eV of the Fermi level it is lowest (0.23) at −0.30 eV.", "The rest of the states lies in shells that aren't named, such as most elements' outer s, or in no orbital, as between the atoms. At the Fermi level it is so large that the named shells are a poor description. Most metals' empty p shells aren't projected on, so their neighbours' counts and shares take in part of that weight."]}, "run_times": {"this_property": ["Our DFT code, r²SCAN single point with density of states (4 atoms, 10×10×10 k-mesh, 18×18×18 k-mesh for the density of states): 14 s on 4 vCPUs (AMD EPYC)."]}}